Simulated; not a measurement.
{"formula": "CoSnF4", "space_group": "P-1", "property": "magnetic ordering temperature, exchange couplings and magnons", "method": {"name": "r²SCAN+U (U = 2.3 eV on Co) fit to collinear orders' energies, with a classical Monte Carlo", "program": "The DFT code and UppASD 6.0.2", "known_error": "On oxides and fluorides with a U it was mostly too low, and came within a quarter of the measured ordering temperature for 7 of 9 in our first test but only 1 of 11 in a second, where it gave 0.1 to 2 times the measured one, and it was far too high for a ferromagnetic iodide."}, "notes": ["The couplings are from the energies of collinear orders, with the relaxed crystal held. 28 runs were made, in cells of up to 24 atoms. The k-meshes have 32 to 72 points.", "The magnons are from linear spin-wave theory without anisotropy.", "The Curie–Weiss temperature is much rougher than an ordering temperature, and can have the wrong sign where couplings compete.", "A coupling's neighbours are the number of such pairs that an atom of its first site has, on average.", "With the same couplings, quantum spins S would have mean-field and Curie–Weiss temperatures (S + 1)/S times as large as these classical ones.", "With a U the couplings and magnons may still be too strong. Classical spins order too low, which can hide that in the temperature.", "An element's sites are numbered as they come in the structure.", "The values leave out spin–orbit coupling.", "The remaining notes are on the crystal's structure and ground state.", "In our tests on five chlorides and bromides, the gap in r²SCAN with a U was up to 1.5 eV too narrow. We have tested no fluoride, whose gap may be several eV too narrow.", "r²SCAN+U can choose the wrong magnetic order, or give one to a crystal that really has none."], "values": {"neel_temperature_K": 28, "mean_field_temperature_K": 49, "curie_weiss_temperature_K": -51, "model_keeps_the_order": true, "magnon_bandwidth_meV": 8.8, "fastest_magnon_speed_km_per_s": 3.7, "slowest_magnon_speed_km_per_s": 1.4, "mean_spins_with_what_they_induce_μB": {"Co1": 3.0, "Co2": 3.0}, "chief_couplings": [{"pair": "Co1–Co2", "distance_Å": 3.72, "neighbours": 2, "spins": "opposed", "J_meV": -3.77}, {"pair": "Co1–Co2", "distance_Å": 3.72, "neighbours": 2, "spins": "opposed", "J_meV": -2.44}, {"pair": "Co1–Co1", "distance_Å": 5.48, "neighbours": 2, "spins": "parallel", "J_meV": -0.15}, {"pair": "Co1–Co1", "distance_Å": 6.69, "neighbours": 2, "spins": "opposed", "J_meV": -0.29}, {"pair": "Co1–Co1", "distance_Å": 7.27, "neighbours": 2, "spins": "opposed", "J_meV": -0.08}, {"pair": "Co2–Co2", "distance_Å": 5.48, "neighbours": 2, "spins": "parallel", "J_meV": -0.06}, {"pair": "Co2–Co2", "distance_Å": 6.94, "neighbours": 2, "spins": "opposed", "J_meV": -0.08}]}, "structure": {"cell": {"a": 5.039, "b": 5.478, "c": 6.694, "alpha": 72.63, "beta": 70.98, "gamma": 90.05}, "sites": [["Co", "1a", 0, 0, 0], ["Co", "1e", 0.5, 0.5, 0], ["Sn", "2i", 0.2304, 0.7338, 0.5675], ["F", "2i", 0.0199, 0.976, 0.3088], ["F", "2i", 0.1814, 0.4549, 0.3034], ["F", "2i", 0.2385, 0.3499, 0.8739], ["F", "2i", 0.3431, 0.8256, 0.8752]], "relaxed_in": "r²SCAN+U (U = 2.3 eV on Co)", "starting_structure": "a calculated one from the Alexandria database"}, "ground_state": {"method": "r²SCAN+U", "program": "dft", "energy_above_hull_meV_per_atom": 24, "magnetic_order": "antiferromagnetic"}, "notes_on_the_results": {"notes": ["They are fitted to E = −Σ J e·e over pairs of unit vectors, so a positive J favours parallel spins. There are 16 couplings, out to 7.5 Å, which take in those of longer bonds. Of the couplings, 9 are too small to tell from none, and taken as none. The fit has no separate term for 3 bonds within that reach, the shortest at 7.45 Å, so their couplings are either missing or taken in by others. The fit misses the energies by 0.02 meV per spin, where those energies span 13 meV per spin.", "All of one atom's couplings add up to: Co1 +12.9, Co2 +12.5 meV. In such a sum each counts as positive where it favours this order. In the model, parallel spins lie 13 meV per spin above this order, with the structure held.", "In the model this order is stable against every small turn, so no spiral, canting or other order lies lower."]}, "run_times": {"this_property": ["r²SCAN+U single point, 26 runs (24 atoms, spin-polarised): from 10 s (32 k-points) to 36 s (36 k-points) on 16 vCPUs (AMD EPYC), summing to 8.4 min.", "r²SCAN+U single point, 2 runs (12 atoms, 72 k-points, spin-polarised): 24 to 51 s each on 4 vCPUs (AMD EPYC).", "UppASD, classical Heisenberg Monte Carlo temperature scan with the model's ground state and spin waves (4 spins and 18 couplings per cell, supercells of some thousands of spins): 22 s on 16 vCPUs (AMD EPYC).", "Together these used 2.4 vCPU-hours."]}}